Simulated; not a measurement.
{"formula": "Cd4SeS3", "space_group": "Pmn2_1", "property": "large polarons", "method": {"name": "r²SCAN+rVV10, by Fröhlich's model and Feynman's solution of it, from the band masses, the Born charges and the vibrations at Γ, with the response to a field in r²SCAN", "program": "dft", "known_error": "In our tests on six simple semiconductors and halides, the electrons' coupling lay within 20% of the value that follows from measurements in five (listed by Devreese, arXiv:cond-mat/0004497) and was half of it in CuCl (whose measured phonon we took from memory), and holes, edges of d or f bands and compounds of Pb, Bi or Po weren't tested."}, "notes": ["Spin–orbit coupling is left out. Where an edge is made of the levels of Se, other than s levels, it can change that carrier's mass severalfold, and the other values change with the mass.", "Masses are in electron masses, at the polar phonons' energy from each band edge, and α is the Fröhlich coupling. The model leaves out short-range forces, which can trap a carrier whatever its α.", "The remaining notes are on the crystal's structure and ground state.", "The gap in r²SCAN+rVV10 is typically 20 to 30% too narrow, by our tests."], "caution": "Some of these results are doubtful; see the notes after them.", "values": {"electron_frohlich_coupling": 0.5, "electron_polaron_binding_meV": 17, "electron_polaron_mass_m_e": 0.16, "hole_frohlich_coupling": 1.26, "hole_polaron_binding_meV": 43, "hole_polaron_mass_m_e": 1.5, "mean_longitudinal_polar_phonon_meV": 34}, "structure": {"cell": {"a": 8.371, "b": 7.25, "c": 6.812}, "sites": [["Cd", "2a", 0, 0.163, 0], ["Cd", "2a", 0, 0.8217, 0.4838], ["Cd", "4b", 0.2439, 0.6624, 0.9828], ["Se", "2a", 0, 0.1649, 0.6116], ["S", "2a", 0, 0.8295, 0.1113], ["S", "4b", 0.2491, 0.3342, 0.1104]], "relaxed_in": "r²SCAN+rVV10", "starting_structure": "a calculated one from the Alexandria database"}, "ground_state": {"method": "r²SCAN+rVV10", "program": "dft", "energy_above_hull_meV_per_atom": 2, "magnetic_order": "none"}, "notes_on_the_results": {"notes": ["ε∞ is 5.63 and ε₀ is 8.98, and 1/ε∞ − 1/ε₀, as a mean over directions, is 0.0663. The longitudinal polar modes that screen most lie between 24 and 37 meV.", "Electrons, at Γ: the conductivity mass is 0.14, and α uses ⟨√m⟩² = 0.14. Summed over the polar modes, α is 0.50, and with a mean phonon of 34 meV the length √(ħ/2mω) is 28.4 Å. The polaron is bound by 17.0 meV, and its mass is 0.16.", "Holes, at Γ: the conductivity mass is 1.1, and α uses ⟨√m⟩² = 0.88, over 2 bands. Summed over the polar modes, α is 1.26, and with a mean phonon of 34 meV the length √(ħ/2mω) is 11.3 Å. The polaron is bound by 43.1 meV, and its mass is 1.5. With the band's anisotropy, the coupling adds to the polaron's mass, to first order, as α = 1.39 would in a round band. By direction and band, the masses run from about 0.16 to 1.9 or more, so one mass stands for them only roughly.", "Each band within 0.12 eV of an edge is calculated out to 0.4 Å⁻¹ from it, and interpolated smoothly between the calculated directions. The conductivity mass is from the carriers' mean squared speed in those bands, by Boltzmann's weights. Their kT is set to two fifths of the phonons' energy, so that a parabolic band's current would be carried at that energy.", "For the coupling and the range of masses, a band is taken as a parabola in each direction, which understates α and the polaron's mass where it flattens further out. Where it doesn't reach the phonons' energy, the parabola is fitted where it comes nearest to that, and is rough. In the coupling, a split-off band counts by its Boltzmann factor at 300 K, or is left out if it's over 0.04 eV away and flat in some direction. A polaron's mass is the conductivity mass times the factor that Feynman's whole solution gives for the ellipsoid that best fits its band.", "With so narrow a calculated gap, ε∞ and a light band's mass can be far off, and the polarons' values with them."]}, "run_times": {"this_property": ["r²SCAN+rVV10 finite-difference Γ-point phonons with their ground state (16 atoms, 72 k-points): 4.0 min on 16 vCPUs (AMD EPYC).", "r²SCAN DFPT permittivity and Born charges with their ground state (16 atoms, 72 k-points, further k-points of its own for the field's response): 4.4 min on 16 vCPUs (Intel Xeon).", "r²SCAN+rVV10 single point with band energies (16 atoms, 24 k-points, bands at 56 k-points): 18 s on 16 vCPUs (AMD EPYC).", "Together these used 2.3 vCPU-hours."]}}